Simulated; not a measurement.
{"formula": "Sr2LuReO6", "space_group": "P-1", "property": "relaxed structure and formation energy", "method": {"name": "r²SCAN", "program": "dft", "known_error": "On oxides and halides in our tests, it missed measured formation enthalpies by 0.07 eV per atom and volumes by 1% on average. Its competing phases and elements may have used any of our builds. Put on one zero, their energies agreed within 0.13 meV per atom in nine of ten, but about one magnetic run in fifty ended in another state."}, "notes": ["A learned potential took the relaxation's first steps, and DFT finished it. No distortion of lower symmetry was looked for, except any that an order of spins or orbitals brings, so the crystal may be unstable against one.", "The values with spin–orbit coupling rest on a further run, with no atom moved and the spins started along c. All the others leave it out.", "The hull is built from a list of measured and predicted phases of these elements, in the same method. Most of those were relaxed by a learned potential and then loosely by DFT, which in a few left the potential's cell as it was.", "In our tests the cohesive energies of 22 transition metals missed by 0.4 eV per atom on average, and a compound carries its elements' errors in proportion.", "A label such as O1 counts that element's sites, in the structure's order.", "The formation energy is relative to fcc Sr (ferromagnetic in r²SCAN, unlike the real metal; the moments lower that metal by about 8 meV per Sr atom), hcp Lu (ferromagnetic in r²SCAN, unlike the real metal; the moments lower that metal by about 25 meV per Lu atom), hcp Re and O₂ molecules.", "Our list of phases has no other structure of this formula, so none was compared.", "Without a U, r²SCAN can turn an insulating oxide or halide with moments into a metal.", "The magnetic orders were compared without spin–orbit coupling, which is strong on Re, and can change which is lowest.", "r²SCAN can give a metal moments that are too large, or that the real one lacks, and can choose the wrong order."], "caution": "Some of these results are doubtful; see the notes after them.", "structure": {"cell": {"a": 5.687, "b": 5.7, "c": 5.768, "alpha": 119.01, "beta": 119.53, "gamma": 90.16}, "sites": [["Sr", "2i", 0.2526, 0.7417, 0.4979], ["Lu", "1a", 0, 0, 0], ["Re", "1e", 0.5, 0.5, 0], ["O", "2i", 0.2114, 0.6827, 0.999], ["O", "2i", 0.2824, 0.2833, 0.5187], ["O", "2i", 0.2976, 0.1946, 0.9615]], "relaxed_in": "r²SCAN", "before_relaxation": {"source": "a calculated one, made by putting other elements into a structure from the Materials Project or the Crystallography Open Database and relaxing it with the learned potential PET-OMat", "space_group": "C2/m", "cell": {"a": 9.998, "b": 5.801, "c": 5.834, "beta": 125.35}, "sites": [["Sr", "4i", 0.2484, 0, 0.7397], ["Lu", "2a", 0, 0, 0], ["Re", "2d", 0, 0.5, 0.5], ["O", "4i", 0.2629, 0, 0.1916], ["O", "8j", 0.0387, 0.26, 0.3008]]}}, "values": {"formation_energy_eV_per_atom": -2.913, "energy_above_hull_meV_per_atom": 6, "cohesive_energy_eV_per_atom": 6.16, "band_gap_eV": 0.0, "states_at_fermi_level_per_eV_per_atom": null, "unenhanced_sommerfeld_coefficient_mJ_per_K2_per_mol_of_atoms": null, "density_g_per_cm3": 7.78, "volume_Å3_per_atom": 13.49, "magnetic_order": "antiferromagnetic", "kind_of_order_is_decided_in_this_method": true, "net_moment_μB_per_formula_unit": 0.0, "formation_energy_with_spin_orbit_eV_per_atom": -2.909, "band_gap_with_spin_orbit_eV": 0.0, "states_at_fermi_level_with_spin_orbit_per_eV_per_atom": null, "dimensions_of_bonding": 3, "is_polar": false, "nearest_neighbours_Å": {"Re–O": 1.94, "Lu–O": 2.17, "Sr–O": 2.55}, "neighbours": {"Sr": "12 O at 2.55 to 3.29 Å [distorted SrO₁₂ cuboctahedron]", "Lu": "6 O (4 at 2.17 and 2 at 2.18 Å) [LuO₆ octahedron]", "Re": "6 O (2 at 1.94, 2 at 1.95 and 2 at 2.01 Å) [ReO₆ octahedron]", "O1": "1 Re at 1.95 Å, 1 Lu at 2.17 Å and 4 Sr (2 at 2.61 to 2.62 and 2 at 3.18 to 3.24 Å)", "O2": "1 Re at 2.01 Å, 1 Lu at 2.17 Å and 4 Sr at 2.68 to 3.03 Å", "O3": "1 Re at 1.94 Å, 1 Lu at 2.18 Å and 3 Sr (1 at 2.55, 1 at 2.73 and 1 at 3.12 Å)"}, "shortest_distances_of_other_pairs_Å": {"Sr–Re": 3.48, "Sr–Lu": 3.51, "Sr–Sr": 3.94}, "lowest_mixture_of_other_formulas": [{"formula": "Sr11Re4O24", "space_group": "I4_1/a", "share_of_atoms": 0.65, "formation_energy_eV_per_atom": -2.702, "structure_is_from": "the Materials Project"}, {"formula": "Lu2O3", "space_group": "Ia-3", "share_of_atoms": 0.25, "formation_energy_eV_per_atom": -3.86, "structure_is_from": "the Materials Project"}, {"formula": "SrReO3", "space_group": "C2/m", "share_of_atoms": 0.083, "formation_energy_eV_per_atom": -2.375, "structure_is_by_analogy": true}, {"formula": "Re", "share_of_atoms": 0.017}], "energy_above_that_mixture_meV_per_atom": 6}, "notes_on_the_results": {"notes": ["The crystal's relaxation began in space group C2/m with 10 atoms in the primitive cell, and didn't keep that symmetry.", "Through its 12 O, Sr shares faces with 6 Sr, 4 Lu and 4 Re, and corners with 12 Sr. Through its 6 O, Lu shares faces with 8 Sr, and corners with 6 Re. Through its 6 O, Re shares faces with 8 Sr, and corners with 6 Lu.", "Against the structure on which the magnetic orders were first compared, the lowest one's relaxation strains the crystal by up to 1.7% and shifts atoms by up to 0.19 Å.", "It has no gap, as the valence and conduction bands overlap, by at least 0.16 eV.", "With spin–orbit coupling it has no gap, as the valence and conduction bands overlap by at least 0.14 eV. Without it there is none, as they overlap by at least 0.16 eV. The two overlaps come from different k-points, so a change in them needn't all be the coupling's.", "No value is given for the states at the Fermi level or the Sommerfeld coefficient, since the states vary too steeply with energy there for an average to describe them."]}, "run_times": {"relaxation_and_ground_state": ["r²SCAN single point, 5 runs (10 atoms): from 13 s (192 k-points, light settings) to 23 s (192 k-points, spin-polarised, light settings) on 4 vCPUs (Intel Xeon), summing to 95 s.", "r²SCAN single point, 14 runs (spin-polarised): from 11 s (20 atoms, 96 k-points, light settings) to 3.6 min (40 atoms, 192 k-points) on 16 vCPUs (Intel Xeon), summing to 11 min.", "r²SCAN relaxation, 4 runs (spin-polarised): from 25 s (10 atoms, 300 k-points, 7 steps) to 2.1 min (40 atoms, 80 k-points, 7 steps) on 16 vCPUs (Intel Xeon), summing to 5.5 min.", "r²SCAN single point with band energies, 2 runs (20 atoms, 384 k-points, spin-polarised): 70 s (bands at 22 k-points) and 2.6 min (bands at 388 k-points) on 16 vCPUs (Intel Xeon).", "r²SCAN single point with density of states (20 atoms, 64 k-points, 512-point k-mesh for the density of states, spin-polarised): 36 s on 16 vCPUs (Intel Xeon).", "r²SCAN+SOC single point with density of states (20 atoms, 64 k-points, 512-point k-mesh for the density of states): 3.4 min on 16 vCPUs (Intel Xeon).", "r²SCAN+SOC single point with band energies (20 atoms, 64 k-points, bands at 12 k-points): 87 s on 16 vCPUs (Intel Xeon).", "Together these used 6.8 vCPU-hours."]}}